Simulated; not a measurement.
{"formula": "MnTa3S6", "space_group": "P6_322", "property": "orbital make-up of the electronic states", "method": {"name": "r²SCAN, with Löwdin's projections of the states", "program": "our DFT code", "known_error": "In our tests on 61 crystals, our DFT code and VASP agreed within 0.05 eV on a centre and 1 point on a share nine times in ten, but another choice of orbitals often changes a share by 10 to 60% of itself, and typically moves a centre by 0.1 eV, or by 0.3 for an early metal's d and 0.7 for a metal's p."}, "notes": ["Our DFT code projects the states on free atoms' orbitals, made orthogonal by Löwdin's method, and our own script averages over energy, so counts and shares are approximate.", "A shell's centre is the mean energy of the middle 80% of its filled states, over all its element's atoms, and its marks are the means around their 10% and 90% points. Its count includes its share of the bonds, so a formally empty shell has one too.", "Energies are from the Fermi level, and states are counted down to −12 eV, or −17 for Ta 5d and S 3p. A shell may have gaps between its marks, so its centre is a mean and needn't be a level. Weight in a distant band can pull a mark far out, and the centre too.", "Densities of states are of both spins, and are converged to about 5%, except beside narrow peaks and in dips. Those at the Fermi level are averaged over about 0.1 eV, so beside a steep edge they take in its tail.", "The rest of the states lies in shells that aren't named, such as most elements' outer s, or in no orbital, as between the atoms. Most metals' empty p shells aren't projected on, so their neighbours' counts and shares take in part of that weight.", "These states are calculated without spin–orbit coupling, which would split Ta 5d.", "The remaining notes are on the crystal's structure and ground state.", "Without a U, r²SCAN can turn an insulating sulfide or selenide with moments into a metal, as r²SCAN did GaV₄S₈ in our tests, though most such metals had no gap in HSE06 either.", "r²SCAN can give a metal moments that are too large, or that the real one lacks, and can choose the wrong order."], "structure": {"cell": {"a": 5.788, "c": 12.638}, "sites": [["Mn", "2c", "1/3", "2/3", 0.25], ["Ta", "2a", 0, 0, 0], ["Ta", "4f", "1/3", "2/3", 0.5011], ["S", "12i", -0.0023, 0.3304, 0.1232]], "relaxed_in": "r²SCAN", "starting_structure": "a calculated one from the Materials Project"}, "values": {"filled_shells": {"Mn 3d": {"electrons_per_atom": 5.3, "centre_eV": -3.36, "lower_mark_eV": -5.3, "upper_mark_eV": -1.4}, "Ta 5d": {"electrons_per_atom": 4.0, "centre_eV": null, "lower_mark_eV": null, "upper_mark_eV": -0.4}, "S 3p": {"electrons_per_atom": 4.5, "centre_eV": -4.12, "lower_mark_eV": -6.3, "upper_mark_eV": -2.0}}, "states_at_the_fermi_level_per_eV_per_atom": 0.27, "mean_states_per_eV_per_atom_in_ranges_from_the_fermi_level": {"−1.5 to 0 eV": 0.41, "−0.3 to 0 eV": 0.4, "0 to 0.3 eV": 0.2, "0 to 1.5 eV": 0.095}, "shares_at_the_fermi_level_percent": {"Ta 5d": 70, "S 3p": 18, "Mn 3d": 6, "the rest": 6}, "states_at_the_fermi_level_per_eV_per_atom_of_its_element": {"Mn 3d": 0.16, "Ta 5d": 0.64, "S 3p": 0.082}}, "ground_state": {"method": "r²SCAN", "program": "our DFT code", "energy_above_hull_meV_per_atom": 0, "magnetic_order": "ferromagnetic"}, "notes_on_the_results": {"notes": ["Part of Ta 5d lies far down, among the s bands, which pull its lower mark down to −9.8 eV, and can pull its centre too, which comes out at −3.35 eV, so neither is given as a value.", "Within 1.5 eV of the Fermi level the density of states, per eV and atom and averaged over about 0.1 eV, is highest (0.55) at −0.40 eV. It stays above half of that from −1.13 to −0.03 eV. Within 1.5 eV of the Fermi level it is lowest (0.005) at +1.05 eV."]}, "run_times": {"this_property": ["Our DFT code, r²SCAN single point with density of states, 2 runs (20 atoms, 1,014-point k-mesh for the density of states, spin-polarised): 90 s (147 k-points) and 1.8 min (605 k-points) on 16 vCPUs (AMD EPYC)."]}}